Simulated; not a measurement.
{"material": "amorphous Be₀.₈Ta₀.₂O₁.₃ on GaN", "family": "amorphous insulators on GaN and silicon carbide", "design": {"channel": "GaN", "host": "Be", "guest": "Ta", "share": 0.2, "nitrogen": 0}, "what": "one periodic stack of amorphous Be₀.₈Ta₀.₂O₁.₃ and GaN(0001), with two interfaces", "formula": "Be48Ga120Ta12H18N120O87", "method": "Quenched from the melt with the learned potential PET-MAD, and partly relaxed in r²SCAN with the channel's inner planes held. The barriers use this stack's line-up, HSE06 edges for the channel, and dielectric-dependent PBE0 edges for the vibrating glass. The channel is two mirrored halves, whose backs are capped with hydrogen and face each other across a gap.", "check_against_measurements": {"summary": "Barriers for holes were compared with 18 photoemission values from three groups, mostly of simple oxides on GaN. A change of insulator within one group's values was 0.63 eV off, against 1.03 eV for predicting no change, but among the metal oxides alone it was hardly better than predicting no change. Barriers for electrons failed the same check (1.6 eV off, no better than no change), and oxynitrides, the interface's own dipole and the other properties are unchecked.", "properties": {"barrier for holes": {"bar": "missed, with an error in a change of 0.63 eV, where 0.5 was allowed and predicting no change gives 1.03", "least_change_taken_as_resolved": "0.65 eV"}}, "failed": {"barrier for electrons": "an error in a change of 1.63 eV, against a bar of 0.50 and 1.60 for predicting no change"}}, "known_limit": "Against 12 measured cases on GaN and SiC, ten of this method's conduction edges were within about 0.8 eV, as often high as low. MgO's was about 3 eV too low, and that of an oxide of Al and Ti 1.5 eV too high. So a change in the barrier for electrons between insulators was no better than predicting none.", "caveats": ["By our own rule, a cell is partly crystallised if its cations' strongest Bragg peak is over half a perfect crystal's. Glassy ones have 0.15 to 0.4 of it, and some lie between.", "The hybrid's gaps of these glasses can miss those of real films by about 2 eV either way. Silica's is 9.9 eV against a measured 8.9 (Afanas'ev and Stesmans, 2000), and MgO's barriers on GaN are 2.3 eV for holes and 0.1 for electrons, against a measured 1.2 and 2.8 (Supardan and colleagues, 2019)."], "quench_ps": 13.8, "partly_crystallised": false, "strongest_bragg_peak_of_the_cations": 0.243, "barriers_ev": {"electrons": 1.842, "holes": 1.945}, "r2scan_gap_at_one_k_point_ev": 2.424, "largest_force_left_ev_angstrom": 0.108, "structure_from_learned_potential": {"lattice_angstrom": [[9.567, 5.524, 0.0], [-9.567, 5.524, 0.0], [0.0, 0.0, 45.035]], "sites_fractional": [["Ga", 0.0038, 0.5052, 0.6236], ["Ga", 0.1605, 0.8337, 0.6198], ["Ga", 0.9962, 0.0011, 0.6224], ["Ga", 0.1676, 0.3447, 0.6231], ["Ga", 0.3361, 0.6778, 0.6227], ["Ga", 0.3354, 0.1806, 0.6238], ["Ga", 0.4997, 0.5084, 0.6194], ["Ga", 0.6716, 0.8369, 0.6226], ["Ga", 0.5022, 0.0117, 0.6236], ["Ga", 0.6673, 0.3379, 0.6223], ["Ga", 0.8255, 0.6644, 0.6238], ["Ga", 0.8285, 0.1709, 0.623], ["N", 0.1666, 0.6704, 0.6075], ["N", 0.3295, 0.007, 0.6102], ["N", 0.1642, 0.1722, 0.61], ["N", 0.3314, 0.5092, 0.6072], ["N", 0.5062, 0.8434, 0.6096], ["N", 0.5012, 0.3394, 0.608], ["N", 0.6676, 0.6709, 0.6065], ["N", 0.8343, 0.0072, 0.6088], ["N", 0.6651, 0.1723, 0.6072], ["N", 0.8375, 0.5042, 0.6092], ["N", 0.9919, 0.8329, 0.608], ["N", 0.998, 0.3364, 0.6093], ["Ga", 0.1665, 0.6661, 0.5649], ["Ga", 0.3336, 0.0016, 0.5659], ["Ga", 0.1664, 0.1675, 0.566], ["Ga", 0.3327, 0.5013, 0.5648], ["Ga", 0.5013, 0.8347, 0.566], ["Ga", 0.5005, 0.3337, 0.565], ["Ga", 0.6675, 0.6675, 0.5645], ["Ga", 0.8333, 0.0009, 0.5655], ["Ga", 0.6665, 0.1672, 0.565], ["Ga", 0.8344, 0.5008, 0.5658], ["Ga", 0.9977, 0.8326, 0.5651], ["Ga", 0.9996, 0.3337, 0.5658], ["N", 0.0, 0.5, 0.5511], ["N", 0.1667, 0.8333, 0.5511], ["N", 0.0, 0.0, 0.5511], ["N", 0.1667, 0.3333, 0.5511], ["N", 0.3333, 0.6667, 0.5511], ["N", 0.3333, 0.1667, 0.5511], ["N", 0.5, 0.5, 0.5511], ["N", 0.6667, 0.8333, 0.5511], ["N", 0.5, 0.0, 0.5511], ["N", 0.6667, 0.3333, 0.5511], ["N", 0.8333, 0.6667, 0.5511], ["N", 0.8333, 0.1667, 0.5511], ["Ga", 0.0, 0.5, 0.5077], ["Ga", 0.1667, 0.8333, 0.5077], ["Ga", 0.0, 0.0, 0.5077], ["Ga", 0.1667, 0.3333, 0.5077], ["Ga", 0.3333, 0.6667, 0.5077], ["Ga", 0.3333, 0.1667, 0.5077], ["Ga", 0.5, 0.5, 0.5077], ["Ga", 0.6667, 0.8333, 0.5077], ["Ga", 0.5, 0.0, 0.5077], ["Ga", 0.6667, 0.3333, 0.5077], ["Ga", 0.8333, 0.6667, 0.5077], ["Ga", 0.8333, 0.1667, 0.5077], ["N", 0.1667, 0.6667, 0.4935], ["N", 0.3333, 1.0, 0.4935], ["N", 0.1667, 0.1667, 0.4935], ["N", 0.3333, 0.5, 0.4935], ["N", 0.5, 0.8333, 0.4935], ["N", 0.5, 0.3333, 0.4935], ["N", 0.6667, 0.6667, 0.4935], ["N", 0.8333, 1.0, 0.4935], ["N", 0.6667, 0.1667, 0.4935], ["N", 0.8333, 0.5, 0.4935], ["N", 0.0, 0.8333, 0.4935], ["N", 1.0, 0.3333, 0.4935], ["Ga", 0.1667, 0.6667, 0.45], ["Ga", 0.3333, 1.0, 0.45], ["Ga", 0.1667, 0.1667, 0.45], ["Ga", 0.3333, 0.5, 0.45], ["Ga", 0.5, 0.8333, 0.45], ["Ga", 0.5, 0.3333, 0.45], ["Ga", 0.6667, 0.6667, 0.45], ["Ga", 0.8333, 1.0, 0.45], ["Ga", 0.6667, 0.1667, 0.45], ["Ga", 0.8333, 0.5, 0.45], ["Ga", 0.0, 0.8333, 0.45], ["Ga", 1.0, 0.3333, 0.45], ["N", 0.0, 0.5, 0.4358], ["N", 0.1667, 0.8333, 0.4358], ["N", 0.0, 0.0, 0.4358], ["N", 0.1667, 0.3333, 0.4358], ["N", 0.3333, 0.6667, 0.4358], ["N", 0.3333, 0.1667, 0.4358], ["N", 0.5, 0.5, 0.4358], ["N", 0.6667, 0.8333, 0.4358], ["N", 0.5, 0.0, 0.4358], ["N", 0.6667, 0.3333, 0.4358], ["N", 0.8333, 0.6667, 0.4358], ["N", 0.8333, 0.1667, 0.4358], ["Ga", 0.0, 0.5, 0.3923], ["Ga", 0.1667, 0.8333, 0.3923], ["Ga", 0.0, 0.0, 0.3923], ["Ga", 0.1667, 0.3333, 0.3923], ["Ga", 0.3333, 0.6667, 0.3923], ["Ga", 0.3333, 0.1667, 0.3923], ["Ga", 0.5, 0.5, 0.3923], ["Ga", 0.6667, 0.8333, 0.3923], ["Ga", 0.5, 0.0, 0.3923], ["Ga", 0.6667, 0.3333, 0.3923], ["Ga", 0.8333, 0.6667, 0.3923], ["Ga", 0.8333, 0.1667, 0.3923], ["N", 0.1667, 0.6667, 0.3781], ["N", 0.3333, 1.0, 0.3781], ["N", 0.1667, 0.1667, 0.3781], ["N", 0.3333, 0.5, 0.3781], ["N", 0.5, 0.8333, 0.3781], ["N", 0.5, 0.3333, 0.3781], ["N", 0.6667, 0.6667, 0.3781], ["N", 0.8333, 1.0, 0.3781], ["N", 0.6667, 0.1667, 0.3781], ["N", 0.8333, 0.5, 0.3781], ["N", 0.0, 0.8333, 0.3781], ["N", 1.0, 0.3333, 0.3781], ["H", 0.3333, 1.0, 0.3555], ["H", 0.1667, 0.1667, 0.3555], ["H", 0.3333, 0.5, 0.3555], ["H", 0.5, 0.8333, 0.3555], ["H", 0.6667, 0.6667, 0.3555], ["H", 0.6667, 0.1667, 0.3555], ["H", 0.8333, 0.5, 0.3555], ["H", 0.0, 0.8333, 0.3555], ["H", 1.0, 0.3333, 0.3555], ["Ga", 0.0015, 0.4975, 0.0023], ["Ga", 0.1673, 0.8314, 0.0], ["Ga", 0.9959, 0.9924, 0.0035], ["Ga", 0.1666, 0.3297, 0.0038], ["Ga", 0.335, 0.6604, 0.9986], ["Ga", 0.3254, 0.1637, 0.9978], ["Ga", 0.5019, 0.4989, 0.0007], ["Ga", 0.67, 0.8329, 0.9984], ["Ga", 0.5013, 0.0003, 0.997], ["Ga", 0.6631, 0.3279, 0.0025], ["Ga", 0.8333, 0.6549, 0.9966], ["Ga", 0.8343, 0.1657, 0.0032], ["N", 0.1722, 0.6676, 0.0141], ["N", 0.3356, 0.0017, 0.0129], ["N", 0.1626, 0.1612, 0.016], ["N", 0.3359, 0.498, 0.0156], ["N", 0.5002, 0.8309, 0.0116], ["N", 0.4939, 0.3278, 0.014], ["N", 0.672, 0.667, 0.0129], ["N", 0.8312, 0.9969, 0.0155], ["N", 0.6644, 0.1616, 0.0151], ["N", 0.8327, 0.4938, 0.0153], ["N", 0.9952, 0.8229, 0.0142], ["N", 0.0003, 0.3312, 0.0163], ["Ga", 0.1684, 0.6676, 0.0575], ["Ga", 0.3344, 0.001, 0.0566], ["Ga", 0.167, 0.166, 0.0585], ["Ga", 0.3344, 0.5007, 0.0582], ["Ga", 0.5001, 0.8333, 0.0563], ["Ga", 0.4982, 0.3322, 0.0574], ["Ga", 0.6686, 0.6674, 0.0567], ["Ga", 0.8326, 0.9991, 0.0583], ["Ga", 0.6656, 0.1655, 0.058], ["Ga", 0.8334, 0.5001, 0.058], ["Ga", 0.9988, 0.8304, 0.0574], ["Ga", 0.9999, 0.3333, 0.0589], ["N", 0.0, 0.5, 0.0719], ["N", 0.1667, 0.8333, 0.0719], ["N", 0.0, 0.0, 0.0719], ["N", 0.1667, 0.3333, 0.0719], ["N", 0.3333, 0.6667, 0.0719], ["N", 0.3333, 0.1667, 0.0719], ["N", 0.5, 0.5, 0.0719], ["N", 0.6667, 0.8333, 0.0719], ["N", 0.5, 0.0, 0.0719], ["N", 0.6667, 0.3333, 0.0719], ["N", 0.8333, 0.6667, 0.0719], ["N", 0.8333, 0.1667, 0.0719], ["Ga", 0.0, 0.5, 0.1153], ["Ga", 0.1667, 0.8333, 0.1153], ["Ga", 0.0, 0.0, 0.1153], ["Ga", 0.1667, 0.3333, 0.1153], ["Ga", 0.3333, 0.6667, 0.1153], ["Ga", 0.3333, 0.1667, 0.1153], ["Ga", 0.5, 0.5, 0.1153], ["Ga", 0.6667, 0.8333, 0.1153], ["Ga", 0.5, 0.0, 0.1153], ["Ga", 0.6667, 0.3333, 0.1153], ["Ga", 0.8333, 0.6667, 0.1153], ["Ga", 0.8333, 0.1667, 0.1153], ["N", 0.1667, 0.6667, 0.1296], ["N", 0.3333, 1.0, 0.1296], ["N", 0.1667, 0.1667, 0.1296], ["N", 0.3333, 0.5, 0.1296], ["N", 0.5, 0.8333, 0.1296], ["N", 0.5, 0.3333, 0.1296], ["N", 0.6667, 0.6667, 0.1296], ["N", 0.8333, 1.0, 0.1296], ["N", 0.6667, 0.1667, 0.1296], ["N", 0.8333, 0.5, 0.1296], ["N", 0.0, 0.8333, 0.1296], ["N", 1.0, 0.3333, 0.1296], ["Ga", 0.1667, 0.6667, 0.173], ["Ga", 0.3333, 1.0, 0.173], ["Ga", 0.1667, 0.1667, 0.173], ["Ga", 0.3333, 0.5, 0.173], ["Ga", 0.5, 0.8333, 0.173], ["Ga", 0.5, 0.3333, 0.173], ["Ga", 0.6667, 0.6667, 0.173], ["Ga", 0.8333, 1.0, 0.173], ["Ga", 0.6667, 0.1667, 0.173], ["Ga", 0.8333, 0.5, 0.173], ["Ga", 0.0, 0.8333, 0.173], ["Ga", 1.0, 0.3333, 0.173], ["N", 0.0, 0.5, 0.1872], ["N", 0.1667, 0.8333, 0.1872], ["N", 0.0, 0.0, 0.1872], ["N", 0.1667, 0.3333, 0.1872], ["N", 0.3333, 0.6667, 0.1872], ["N", 0.3333, 0.1667, 0.1872], ["N", 0.5, 0.5, 0.1872], ["N", 0.6667, 0.8333, 0.1872], ["N", 0.5, 0.0, 0.1872], ["N", 0.6667, 0.3333, 0.1872], ["N", 0.8333, 0.6667, 0.1872], ["N", 0.8333, 0.1667, 0.1872], ["Ga", 0.0, 0.5, 0.2307], ["Ga", 0.1667, 0.8333, 0.2307], ["Ga", 0.0, 0.0, 0.2307], ["Ga", 0.1667, 0.3333, 0.2307], ["Ga", 0.3333, 0.6667, 0.2307], ["Ga", 0.3333, 0.1667, 0.2307], ["Ga", 0.5, 0.5, 0.2307], ["Ga", 0.6667, 0.8333, 0.2307], ["Ga", 0.5, 0.0, 0.2307], ["Ga", 0.6667, 0.3333, 0.2307], ["Ga", 0.8333, 0.6667, 0.2307], ["Ga", 0.8333, 0.1667, 0.2307], ["N", 0.1667, 0.6667, 0.2449], ["N", 0.3333, 1.0, 0.2449], ["N", 0.1667, 0.1667, 0.2449], ["N", 0.3333, 0.5, 0.2449], ["N", 0.5, 0.8333, 0.2449], ["N", 0.5, 0.3333, 0.2449], ["N", 0.6667, 0.6667, 0.2449], ["N", 0.8333, 1.0, 0.2449], ["N", 0.6667, 0.1667, 0.2449], ["N", 0.8333, 0.5, 0.2449], ["N", 0.0, 0.8333, 0.2449], ["N", 1.0, 0.3333, 0.2449], ["H", 0.3333, 1.0, 0.2675], ["H", 0.1667, 0.1667, 0.2675], ["H", 0.3333, 0.5, 0.2675], ["H", 0.5, 0.8333, 0.2675], ["H", 0.6667, 0.6667, 0.2675], ["H", 0.6667, 0.1667, 0.2675], ["H", 0.8333, 0.5, 0.2675], ["H", 0.0, 0.8333, 0.2675], ["H", 1.0, 0.3333, 0.2675], ["Ta", 0.6207, 0.8157, 0.7223], ["O", 0.0385, 0.6551, 0.918], ["O", 0.6473, 0.9231, 0.8697], ["O", 0.6151, 0.4556, 0.8491], ["O", 0.5635, 0.1282, 0.9076], ["Be", 0.6467, 0.7864, 0.8607], ["Ta", 0.0616, 0.2997, 0.7943], ["O", 0.1005, 0.4092, 0.8939], ["O", 0.2653, 0.647, 0.8827], ["O", 0.1452, 0.504, 0.7955], ["O", 0.3445, 0.2538, 0.6629], ["Be", 0.8476, 0.7511, 0.8313], ["O", 0.7176, 0.3374, 0.8194], ["Be", 0.892, 0.6388, 0.7229], ["O", 0.0326, 0.5029, 0.9621], ["O", 0.5693, 0.1644, 0.7729], ["Be", 0.3648, 0.0354, 0.8556], ["O", 0.1659, 0.5561, 0.7127], ["O", 0.4485, 0.516, 0.8068], ["Be", 0.0975, 0.4231, 0.6838], ["O", 0.991, 0.9884, 0.962], ["O", 0.8211, 0.6754, 0.749], ["O", 0.8269, 0.6243, 0.8132], ["Be", 0.7338, 0.0714, 0.8793], ["Be", 0.0894, 0.9205, 0.6749], ["O", 0.6663, 0.0181, 0.801], ["Be", 0.0449, 0.0827, 0.7498], ["O", 0.0037, 0.2836, 0.7035], ["O", 0.1636, 0.3405, 0.9626], ["O", 0.0903, 0.175, 0.8674], ["O", 0.7504, 0.8158, 0.8294], ["O", 0.134, 0.7425, 0.8633], ["Ta", 0.0492, 0.5665, 0.8831], ["Be", 0.7818, 0.4942, 0.8354], ["O", 0.4912, 0.54, 0.6589], ["Be", 0.6396, 0.3143, 0.7878], ["Ta", 0.0522, 0.9904, 0.8826], ["Be", 0.2182, 0.2588, 0.8465], ["Ta", 0.1289, 0.8458, 0.7683], ["O", 0.7289, 0.1873, 0.8622], ["Ta", 0.3145, 0.1928, 0.7029], ["Be", 0.3498, 0.4305, 0.6727], ["Be", 0.4501, 0.9036, 0.68], ["O", 0.7933, 0.1679, 0.6624], ["O", 0.8689, 0.9204, 0.9015], ["O", 0.1581, 0.3917, 0.7521], ["O", 0.2583, 0.7505, 0.7577], ["O", 0.2039, 0.0083, 0.6962], ["Be", 0.7811, 0.3613, 0.7316], ["Be", 0.2634, 0.5211, 0.8956], ["O", 0.5327, 0.4824, 0.7513], ["Be", 0.2914, 0.8048, 0.8808], ["O", 0.4995, 0.7343, 0.8402], ["Ta", 0.1711, 0.7042, 0.6873], ["Be", 0.9274, 0.5383, 0.942], ["Be", 0.8438, 0.5856, 0.7801], ["O", 0.3137, 0.8729, 0.9134], ["O", 0.0498, 0.7243, 0.7174], ["O", 0.5291, 0.0294, 0.9567], ["Be", 0.6835, 0.5124, 0.7439], ["Ta", 0.1122, 0.5494, 0.7558], ["O", 0.0451, 0.5222, 0.665], ["O", 0.0665, 0.163, 0.9205], ["O", 0.7349, 0.2296, 0.7103], ["O", 0.3308, 0.7473, 0.6605], ["Be", 0.6424, 0.6486, 0.6719], ["O", 0.7772, 0.49, 0.7127], ["Ta", 0.5272, 0.4855, 0.8856], ["Be", 0.3675, 0.8983, 0.7382], ["O", 0.6365, 0.6722, 0.8818], ["Be", 0.4107, 0.5369, 0.9445], ["Be", 0.5032, 0.8665, 0.8557], ["Be", 0.0718, 0.2573, 0.8946], ["Be", 0.2119, 0.3375, 0.7275], ["Be", 0.5928, 0.1709, 0.8743], ["O", 0.1584, 0.862, 0.9608], ["O", 0.0159, 0.932, 0.7585], ["O", 0.7162, 0.8118, 0.6607], ["Be", 0.7933, 0.265, 0.8338], ["O", 0.8959, 0.498, 0.8586], ["O", 0.9308, 0.3897, 0.7476], ["O", 0.1217, 0.9447, 0.9152], ["O", 0.6082, 0.6485, 0.7066], ["O", 0.5207, 0.5074, 0.9599], ["O", 0.2011, 0.4014, 0.6625], ["Be", 0.1587, 0.4792, 0.9563], ["O", 0.2566, 0.1492, 0.9587], ["O", 0.3643, 0.3707, 0.8566], ["O", 0.9652, 0.1588, 0.7621], ["O", 0.9903, 0.9705, 0.6638], ["O", 0.8459, 0.3899, 0.9209], ["O", 0.7959, 0.1125, 0.9106], ["O", 0.7343, 0.4329, 0.7655], ["Be", 0.7387, 0.4724, 0.6788], ["Be", 0.4091, 0.7523, 0.7599], ["Be", 0.4896, 0.4425, 0.783], ["O", 0.6725, 0.3317, 0.663], ["O", 0.8155, 0.5835, 0.9579], ["O", 0.518, 0.9182, 0.7503], ["Be", 0.1159, 0.8527, 0.8437], ["O", 0.1433, 0.869, 0.8074], ["O", 0.4403, 0.6642, 0.7372], ["Be", 0.6571, 0.1872, 0.6762], ["O", 0.6482, 0.3175, 0.9614], ["Ta", 0.8556, 0.0071, 0.9364], ["O", 0.7187, 0.835, 0.7648], ["O", 0.3094, 0.992, 0.7546], ["O", 0.1757, 0.1837, 0.7318], ["Be", 0.4706, 0.4201, 0.8287], ["O", 0.1771, 0.2527, 0.8132], ["O", 0.7058, 0.8692, 0.9576], ["O", 0.3763, 0.4943, 0.9102], ["O", 0.4882, 0.182, 0.8544], ["O", 0.83, 0.1628, 0.9618], ["O", 0.4431, 0.7341, 0.7914], ["Ta", 0.6388, 0.8424, 0.8014], ["O", 0.2134, 0.0096, 0.8583], ["O", 0.5764, 0.8948, 0.6931], ["O", 0.4664, 0.2161, 0.7236], ["Be", 0.5679, 0.3017, 0.8328], ["Be", 0.9825, 0.2816, 0.7375], ["Be", 0.4473, 0.9918, 0.9266], ["O", 0.9202, 0.265, 0.8193], ["Be", 0.4134, 0.6252, 0.8157], ["O", 0.6078, 0.4345, 0.9139], ["Be", 0.8468, 0.9014, 0.6797], ["O", 0.7652, 0.6087, 0.663], ["O", 0.3191, 0.6003, 0.9584], ["O", 0.0089, 0.6381, 0.7728], ["O", 0.4998, 0.3286, 0.8023], ["O", 0.8288, 0.8956, 0.7149], ["Be", 0.1649, 0.8196, 0.9276], ["Be", 0.8513, 0.2226, 0.6928], ["Be", 0.8514, 0.8311, 0.7469], ["Be", 0.4501, 0.1383, 0.7527], ["Be", 0.4747, 0.5407, 0.7269], ["Be", 0.5918, 0.0424, 0.774], ["O", 0.3324, 0.8611, 0.7055], ["O", 0.3995, 0.9157, 0.8576], ["O", 0.3461, 0.4058, 0.7082], ["O", 0.509, 0.0491, 0.6637], ["Be", 0.1389, 0.9887, 0.9501], ["O", 0.1073, 0.8025, 0.6602], ["Ta", 0.7158, 0.2188, 0.9364], ["Be", 0.652, 0.4738, 0.9477], ["Be", 0.1706, 0.2191, 0.9474], ["O", 0.9669, 0.8403, 0.8535]]}, "structure_after_r2scan": {"lattice_angstrom": [[9.567, 5.524, 0.0], [-9.567, 5.524, 0.0], [0.0, 0.0, 45.035]], "sites_fractional": [["Ga", 0.0029, 0.5015, 0.6228], ["Ga", 0.159, 0.8317, 0.6202], ["Ga", 0.9965, 0.9992, 0.6225], ["Ga", 0.1687, 0.3414, 0.623], ["Ga", 0.3368, 0.6756, 0.6215], ["Ga", 0.3342, 0.1742, 0.6233], ["Ga", 0.498, 0.5042, 0.6197], ["Ga", 0.6724, 0.834, 0.6224], ["Ga", 0.5015, 0.0075, 0.6229], ["Ga", 0.6667, 0.3339, 0.6218], ["Ga", 0.8235, 0.66, 0.6244], ["Ga", 0.8284, 0.1665, 0.6216], ["N", 0.1663, 0.6691, 0.6076], ["N", 0.3286, 0.0025, 0.6097], ["N", 0.1645, 0.1698, 0.6097], ["N", 0.3314, 0.5067, 0.6071], ["N", 0.507, 0.8408, 0.6092], ["N", 0.5001, 0.3361, 0.6082], ["N", 0.6664, 0.6666, 0.6067], ["N", 0.8347, 0.0032, 0.6082], ["N", 0.6646, 0.1691, 0.6068], ["N", 0.8365, 0.5015, 0.6091], ["N", 0.9906, 0.8295, 0.6085], ["N", 0.999, 0.3338, 0.6091], ["Ga", 0.1664, 0.6664, 0.5648], ["Ga", 0.3332, 0.0009, 0.5656], ["Ga", 0.1662, 0.1672, 0.5659], ["Ga", 0.3328, 0.5009, 0.5646], ["Ga", 0.5018, 0.8347, 0.5656], ["Ga", 0.5003, 0.3335, 0.5651], ["Ga", 0.6675, 0.667, 0.5646], ["Ga", 0.8335, 0.0003, 0.5652], ["Ga", 0.6664, 0.1669, 0.5646], ["Ga", 0.8341, 0.5008, 0.5657], ["Ga", 0.9974, 0.8321, 0.5653], ["Ga", 0.9999, 0.3334, 0.5656], ["N", 0.0, 0.5, 0.5511], ["N", 0.1667, 0.8333, 0.5511], ["N", 0.0, 0.0, 0.5511], ["N", 0.1667, 0.3333, 0.5511], ["N", 0.3333, 0.6667, 0.5511], ["N", 0.3333, 0.1667, 0.5511], ["N", 0.5, 0.5, 0.5511], ["N", 0.6667, 0.8333, 0.5511], ["N", 0.5, 0.0, 0.5511], ["N", 0.6667, 0.3333, 0.5511], ["N", 0.8333, 0.6667, 0.5511], ["N", 0.8333, 0.1667, 0.5511], ["Ga", 0.0, 0.5, 0.5077], ["Ga", 0.1667, 0.8333, 0.5077], ["Ga", 0.0, 0.0, 0.5077], ["Ga", 0.1667, 0.3333, 0.5077], ["Ga", 0.3333, 0.6667, 0.5077], ["Ga", 0.3333, 0.1667, 0.5077], ["Ga", 0.5, 0.5, 0.5077], ["Ga", 0.6667, 0.8333, 0.5077], ["Ga", 0.5, 0.0, 0.5077], ["Ga", 0.6667, 0.3333, 0.5077], ["Ga", 0.8333, 0.6667, 0.5077], ["Ga", 0.8333, 0.1667, 0.5077], ["N", 0.1667, 0.6667, 0.4935], ["N", 0.3333, 1.0, 0.4935], ["N", 0.1667, 0.1667, 0.4935], ["N", 0.3333, 0.5, 0.4935], ["N", 0.5, 0.8333, 0.4935], ["N", 0.5, 0.3333, 0.4935], ["N", 0.6667, 0.6667, 0.4935], ["N", 0.8333, 1.0, 0.4935], ["N", 0.6667, 0.1667, 0.4935], ["N", 0.8333, 0.5, 0.4935], ["N", 0.0, 0.8333, 0.4935], ["N", 1.0, 0.3333, 0.4935], ["Ga", 0.1667, 0.6667, 0.45], ["Ga", 0.3333, 1.0, 0.45], ["Ga", 0.1667, 0.1667, 0.45], ["Ga", 0.3333, 0.5, 0.45], ["Ga", 0.5, 0.8333, 0.45], ["Ga", 0.5, 0.3333, 0.45], ["Ga", 0.6667, 0.6667, 0.45], ["Ga", 0.8333, 1.0, 0.45], ["Ga", 0.6667, 0.1667, 0.45], ["Ga", 0.8333, 0.5, 0.45], ["Ga", 0.0, 0.8333, 0.45], ["Ga", 1.0, 0.3333, 0.45], ["N", 0.0, 0.5, 0.4358], ["N", 0.1667, 0.8333, 0.4358], ["N", 0.0, 0.0, 0.4358], ["N", 0.1667, 0.3333, 0.4358], ["N", 0.3333, 0.6667, 0.4358], ["N", 0.3333, 0.1667, 0.4358], ["N", 0.5, 0.5, 0.4358], ["N", 0.6667, 0.8333, 0.4358], ["N", 0.5, 0.0, 0.4358], ["N", 0.6667, 0.3333, 0.4358], ["N", 0.8333, 0.6667, 0.4358], ["N", 0.8333, 0.1667, 0.4358], ["Ga", 0.0, 0.5, 0.3923], ["Ga", 0.1667, 0.8333, 0.3923], ["Ga", 0.0, 0.0, 0.3923], ["Ga", 0.1667, 0.3333, 0.3923], ["Ga", 0.3333, 0.6667, 0.3923], ["Ga", 0.3333, 0.1667, 0.3923], ["Ga", 0.5, 0.5, 0.3923], ["Ga", 0.6667, 0.8333, 0.3923], ["Ga", 0.5, 0.0, 0.3923], ["Ga", 0.6667, 0.3333, 0.3923], ["Ga", 0.8333, 0.6667, 0.3923], ["Ga", 0.8333, 0.1667, 0.3923], ["N", 0.1667, 0.6667, 0.3781], ["N", 0.3333, 1.0, 0.3781], ["N", 0.1667, 0.1667, 0.3781], ["N", 0.3333, 0.5, 0.3781], ["N", 0.5, 0.8333, 0.3781], ["N", 0.5, 0.3333, 0.3781], ["N", 0.6667, 0.6667, 0.3781], ["N", 0.8333, 1.0, 0.3781], ["N", 0.6667, 0.1667, 0.3781], ["N", 0.8333, 0.5, 0.3781], ["N", 0.0, 0.8333, 0.3781], ["N", 1.0, 0.3333, 0.3781], ["H", 0.3333, 1.0, 0.3555], ["H", 0.1667, 0.1667, 0.3555], ["H", 0.3333, 0.5, 0.3555], ["H", 0.5, 0.8333, 0.3555], ["H", 0.6667, 0.6667, 0.3555], ["H", 0.6667, 0.1667, 0.3555], ["H", 0.8333, 0.5, 0.3555], ["H", 0.0, 0.8333, 0.3555], ["H", 1.0, 0.3333, 0.3555], ["Ga", 0.0025, 0.4984, 0.0027], ["Ga", 0.1686, 0.8326, 0.0008], ["Ga", 0.9974, 0.9937, 0.0039], ["Ga", 0.1672, 0.3299, 0.0039], ["Ga", 0.3351, 0.6604, 0.9987], ["Ga", 0.3278, 0.1652, 0.9984], ["Ga", 0.5029, 0.4998, 0.001], ["Ga", 0.6711, 0.8336, 0.9987], ["Ga", 0.5022, 0.001, 0.9977], ["Ga", 0.6641, 0.3285, 0.0028], ["Ga", 0.8339, 0.6556, 0.997], ["Ga", 0.8352, 0.1667, 0.0038], ["N", 0.1733, 0.6684, 0.0144], ["N", 0.3372, 0.003, 0.0134], ["N", 0.1643, 0.1622, 0.0162], ["N", 0.3365, 0.4982, 0.0156], ["N", 0.5011, 0.831, 0.0117], ["N", 0.4958, 0.3293, 0.0143], ["N", 0.6731, 0.6681, 0.0131], ["N", 0.8322, 0.9976, 0.0156], ["N", 0.6655, 0.1626, 0.0154], ["N", 0.8338, 0.4945, 0.0155], ["N", 0.9959, 0.824, 0.0144], ["N", 0.0017, 0.3321, 0.0165], ["Ga", 0.1686, 0.6677, 0.0576], ["Ga", 0.3347, 0.0013, 0.0568], ["Ga", 0.1672, 0.1663, 0.0587], ["Ga", 0.3344, 0.5007, 0.0582], ["Ga", 0.5001, 0.8332, 0.0563], ["Ga", 0.4983, 0.3323, 0.0576], ["Ga", 0.6687, 0.6676, 0.0568], ["Ga", 0.8326, 0.9991, 0.0584], ["Ga", 0.6656, 0.1657, 0.0582], ["Ga", 0.8335, 0.5002, 0.0581], ["Ga", 0.9987, 0.8305, 0.0576], ["Ga", 0.0002, 0.3335, 0.059], ["N", 0.0, 0.5, 0.0719], ["N", 0.1667, 0.8333, 0.0719], ["N", 0.0, 0.0, 0.0719], ["N", 0.1667, 0.3333, 0.0719], ["N", 0.3333, 0.6667, 0.0719], ["N", 0.3333, 0.1667, 0.0719], ["N", 0.5, 0.5, 0.0719], ["N", 0.6667, 0.8333, 0.0719], ["N", 0.5, 0.0, 0.0719], ["N", 0.6667, 0.3333, 0.0719], ["N", 0.8333, 0.6667, 0.0719], ["N", 0.8333, 0.1667, 0.0719], ["Ga", 0.0, 0.5, 0.1153], ["Ga", 0.1667, 0.8333, 0.1153], ["Ga", 0.0, 0.0, 0.1153], ["Ga", 0.1667, 0.3333, 0.1153], ["Ga", 0.3333, 0.6667, 0.1153], ["Ga", 0.3333, 0.1667, 0.1153], ["Ga", 0.5, 0.5, 0.1153], ["Ga", 0.6667, 0.8333, 0.1153], ["Ga", 0.5, 0.0, 0.1153], ["Ga", 0.6667, 0.3333, 0.1153], ["Ga", 0.8333, 0.6667, 0.1153], ["Ga", 0.8333, 0.1667, 0.1153], ["N", 0.1667, 0.6667, 0.1296], ["N", 0.3333, 1.0, 0.1296], ["N", 0.1667, 0.1667, 0.1296], ["N", 0.3333, 0.5, 0.1296], ["N", 0.5, 0.8333, 0.1296], ["N", 0.5, 0.3333, 0.1296], ["N", 0.6667, 0.6667, 0.1296], ["N", 0.8333, 1.0, 0.1296], ["N", 0.6667, 0.1667, 0.1296], ["N", 0.8333, 0.5, 0.1296], ["N", 0.0, 0.8333, 0.1296], ["N", 1.0, 0.3333, 0.1296], ["Ga", 0.1667, 0.6667, 0.173], ["Ga", 0.3333, 1.0, 0.173], ["Ga", 0.1667, 0.1667, 0.173], ["Ga", 0.3333, 0.5, 0.173], ["Ga", 0.5, 0.8333, 0.173], ["Ga", 0.5, 0.3333, 0.173], ["Ga", 0.6667, 0.6667, 0.173], ["Ga", 0.8333, 1.0, 0.173], ["Ga", 0.6667, 0.1667, 0.173], ["Ga", 0.8333, 0.5, 0.173], ["Ga", 0.0, 0.8333, 0.173], ["Ga", 1.0, 0.3333, 0.173], ["N", 0.0, 0.5, 0.1872], ["N", 0.1667, 0.8333, 0.1872], ["N", 0.0, 0.0, 0.1872], ["N", 0.1667, 0.3333, 0.1872], ["N", 0.3333, 0.6667, 0.1872], ["N", 0.3333, 0.1667, 0.1872], ["N", 0.5, 0.5, 0.1872], ["N", 0.6667, 0.8333, 0.1872], ["N", 0.5, 0.0, 0.1872], ["N", 0.6667, 0.3333, 0.1872], ["N", 0.8333, 0.6667, 0.1872], ["N", 0.8333, 0.1667, 0.1872], ["Ga", 0.0, 0.5, 0.2307], ["Ga", 0.1667, 0.8333, 0.2307], ["Ga", 0.0, 0.0, 0.2307], ["Ga", 0.1667, 0.3333, 0.2307], ["Ga", 0.3333, 0.6667, 0.2307], ["Ga", 0.3333, 0.1667, 0.2307], ["Ga", 0.5, 0.5, 0.2307], ["Ga", 0.6667, 0.8333, 0.2307], ["Ga", 0.5, 0.0, 0.2307], ["Ga", 0.6667, 0.3333, 0.2307], ["Ga", 0.8333, 0.6667, 0.2307], ["Ga", 0.8333, 0.1667, 0.2307], ["N", 0.1667, 0.6667, 0.2449], ["N", 0.3333, 1.0, 0.2449], ["N", 0.1667, 0.1667, 0.2449], ["N", 0.3333, 0.5, 0.2449], ["N", 0.5, 0.8333, 0.2449], ["N", 0.5, 0.3333, 0.2449], ["N", 0.6667, 0.6667, 0.2449], ["N", 0.8333, 1.0, 0.2449], ["N", 0.6667, 0.1667, 0.2449], ["N", 0.8333, 0.5, 0.2449], ["N", 0.0, 0.8333, 0.2449], ["N", 1.0, 0.3333, 0.2449], ["H", 0.3333, 1.0, 0.2675], ["H", 0.1667, 0.1667, 0.2675], ["H", 0.3333, 0.5, 0.2675], ["H", 0.5, 0.8333, 0.2675], ["H", 0.6667, 0.6667, 0.2675], ["H", 0.6667, 0.1667, 0.2675], ["H", 0.8333, 0.5, 0.2675], ["H", 0.0, 0.8333, 0.2675], ["H", 1.0, 0.3333, 0.2675], ["Ta", 0.6197, 0.8178, 0.7231], ["O", 0.0423, 0.6594, 0.9196], ["O", 0.6459, 0.92, 0.8737], ["O", 0.6204, 0.4575, 0.8504], ["O", 0.5676, 0.1275, 0.9081], ["Be", 0.6537, 0.7911, 0.8622], ["Ta", 0.058, 0.3101, 0.7934], ["O", 0.1075, 0.4167, 0.8965], ["O", 0.2707, 0.6524, 0.8829], ["O", 0.1217, 0.5076, 0.7923], ["O", 0.3338, 0.2198, 0.6632], ["Be", 0.8551, 0.7629, 0.8352], ["O", 0.7221, 0.3407, 0.8211], ["Be", 0.8855, 0.6213, 0.721], ["O", 0.0338, 0.5032, 0.9627], ["O", 0.587, 0.1786, 0.7713], ["Be", 0.3709, 0.0387, 0.8571], ["O", 0.1775, 0.5512, 0.7101], ["O", 0.4775, 0.5354, 0.8071], ["Be", 0.0972, 0.4173, 0.6833], ["O", 0.9969, 0.997, 0.9625], ["O", 0.8206, 0.6831, 0.7407], ["O", 0.8438, 0.6349, 0.8195], ["Be", 0.7374, 0.0708, 0.8807], ["Be", 0.0891, 0.923, 0.6763], ["O", 0.6699, 0.0199, 0.8006], ["Be", 0.0484, 0.0873, 0.7516], ["O", 0.9988, 0.2777, 0.702], ["O", 0.1613, 0.3381, 0.9626], ["O", 0.1006, 0.1905, 0.8669], ["O", 0.7574, 0.8259, 0.8311], ["O", 0.1357, 0.7481, 0.8649], ["Ta", 0.0548, 0.5723, 0.8848], ["Be", 0.7847, 0.4961, 0.8396], ["O", 0.4913, 0.5339, 0.6594], ["Be", 0.6495, 0.3246, 0.7888], ["Ta", 0.0659, 0.0084, 0.8846], ["Be", 0.2241, 0.279, 0.8455], ["Ta", 0.1373, 0.8571, 0.7717], ["O", 0.7298, 0.1819, 0.8625], ["Ta", 0.3071, 0.183, 0.7038], ["Be", 0.351, 0.4453, 0.6749], ["Be", 0.448, 0.8983, 0.6798], ["O", 0.7892, 0.1488, 0.6608], ["O", 0.8771, 0.9265, 0.9025], ["O", 0.1527, 0.3984, 0.7505], ["O", 0.2591, 0.7504, 0.7576], ["O", 0.1814, 0.9954, 0.7025], ["Be", 0.7838, 0.3431, 0.7249], ["Be", 0.2704, 0.5284, 0.8964], ["O", 0.536, 0.4809, 0.7514], ["Be", 0.2942, 0.8095, 0.8816], ["O", 0.5071, 0.7374, 0.8418], ["Ta", 0.1752, 0.6979, 0.6855], ["Be", 0.9286, 0.5407, 0.9428], ["Be", 0.8609, 0.5852, 0.7888], ["O", 0.3171, 0.8753, 0.9144], ["O", 0.0441, 0.6758, 0.7186], ["O", 0.5321, 0.031, 0.9575], ["Be", 0.6938, 0.5263, 0.747], ["Ta", 0.1024, 0.5555, 0.751], ["O", 0.0449, 0.5173, 0.6638], ["O", 0.0785, 0.166, 0.9194], ["O", 0.7289, 0.2065, 0.708], ["O", 0.3346, 0.7415, 0.66], ["Be", 0.6435, 0.6471, 0.6723], ["O", 0.7688, 0.4686, 0.7128], ["Ta", 0.5337, 0.4922, 0.8864], ["Be", 0.3658, 0.8953, 0.7384], ["O", 0.65, 0.6778, 0.883], ["Be", 0.4149, 0.5408, 0.9448], ["Be", 0.5055, 0.865, 0.858], ["Be", 0.0794, 0.2654, 0.8949], ["Be", 0.2279, 0.3454, 0.7309], ["Be", 0.5968, 0.1704, 0.875], ["O", 0.1615, 0.8656, 0.9618], ["O", 0.0175, 0.9341, 0.7599], ["O", 0.7192, 0.809, 0.6603], ["Be", 0.7941, 0.2634, 0.8346], ["O", 0.8965, 0.495, 0.862], ["O", 0.922, 0.3866, 0.7446], ["O", 0.1278, 0.9503, 0.9166], ["O", 0.6049, 0.6516, 0.7064], ["O", 0.5224, 0.509, 0.9603], ["O", 0.2032, 0.3975, 0.6625], ["Be", 0.1583, 0.4779, 0.956], ["O", 0.2624, 0.1529, 0.9592], ["O", 0.3718, 0.3859, 0.8562], ["O", 0.9655, 0.1632, 0.7618], ["O", 0.9915, 0.9726, 0.664], ["O", 0.8471, 0.393, 0.9225], ["O", 0.8056, 0.1202, 0.9113], ["O", 0.7429, 0.4632, 0.772], ["Be", 0.7317, 0.4605, 0.6789], ["Be", 0.4079, 0.7501, 0.7613], ["Be", 0.5002, 0.4462, 0.7836], ["O", 0.6748, 0.3224, 0.6623], ["O", 0.8165, 0.5854, 0.9583], ["O", 0.5191, 0.9189, 0.7505], ["Be", 0.1209, 0.863, 0.8464], ["O", 0.1538, 0.8845, 0.8105], ["O", 0.4427, 0.6627, 0.7393], ["Be", 0.6552, 0.174, 0.6746], ["O", 0.6484, 0.318, 0.9618], ["Ta", 0.858, 0.0085, 0.9372], ["O", 0.7224, 0.8333, 0.7656], ["O", 0.32, 0.9953, 0.7566], ["O", 0.1855, 0.1918, 0.7357], ["Be", 0.4827, 0.4301, 0.8293], ["O", 0.1872, 0.2819, 0.8124], ["O", 0.7082, 0.8689, 0.9577], ["O", 0.3839, 0.5026, 0.9106], ["O", 0.4935, 0.1851, 0.8556], ["O", 0.8313, 0.1634, 0.9626], ["O", 0.4445, 0.7392, 0.7932], ["Ta", 0.6435, 0.8441, 0.8019], ["O", 0.2231, 0.0182, 0.8612], ["O", 0.5725, 0.8887, 0.693], ["O", 0.4636, 0.2054, 0.7221], ["Be", 0.5708, 0.3031, 0.8337], ["Be", 0.9876, 0.2839, 0.7361], ["Be", 0.4518, 0.9937, 0.9273], ["O", 0.9207, 0.266, 0.8201], ["Be", 0.4254, 0.631, 0.817], ["O", 0.6071, 0.4331, 0.9146], ["Be", 0.846, 0.9071, 0.6796], ["O", 0.763, 0.6009, 0.664], ["O", 0.3191, 0.5992, 0.9586], ["O", 0.012, 0.6561, 0.7742], ["O", 0.5002, 0.3286, 0.8039], ["O", 0.8275, 0.9082, 0.7147], ["Be", 0.1688, 0.8239, 0.9286], ["Be", 0.848, 0.2019, 0.691], ["Be", 0.8552, 0.8343, 0.7449], ["Be", 0.4594, 0.1408, 0.7523], ["Be", 0.4802, 0.5431, 0.7276], ["Be", 0.5986, 0.0478, 0.7735], ["O", 0.3288, 0.8577, 0.7052], ["O", 0.4045, 0.9184, 0.8587], ["O", 0.3504, 0.406, 0.7087], ["O", 0.5067, 0.041, 0.663], ["Be", 0.145, 0.9931, 0.951], ["O", 0.1127, 0.8078, 0.6615], ["Ta", 0.7186, 0.2201, 0.9371], ["Be", 0.6531, 0.4742, 0.9481], ["Be", 0.1745, 0.2199, 0.9478], ["O", 0.9766, 0.8578, 0.8557]]}, "definitions": "The barrier for holes is the channel's valence edge less the insulator's, and that for electrons is the insulator's conduction edge less the channel's. By our own rule, the glass's valence edge passes over one filled level for every 20 anions, which in oxides usually puts it 0.2 to 0.7 eV under the highest, and with nitrogen can put it further. Its conduction edge passes over up to as many empty levels that are spread over fewer than ten atoms.", "run_times": ["r²SCAN and HSE06 on the channel's crystal (4 atoms): 11 s on 16 vCPUs (Intel Xeon).", "melt, quench and vibrations of the glass with PET-MAD, 6 runs (138 atoms): 2,430 to 3,084 s each on 4 vCPUs (AMD EPYC).", "r²SCAN relaxation of the glass in the DFT code, 6 runs (138 atoms): 204 to 614 s each on 16 vCPUs (Intel Xeon).", "levels of the glass in the DFT code, once with HSE06 and twice with dielectric-dependent PBE0, 6 runs (138 atoms): 223 to 727 s each on 16 vCPUs (AMD EPYC, Intel Xeon).", "melt and quench of the insulator on the channel with PET-MAD, 10 runs (315 atoms): 1,153 to 2,003 s each on 16 vCPUs (AMD EPYC, Intel Xeon).", "r²SCAN relaxation of the stack in the DFT code, 10 runs (405 atoms): 455 to 844 s each on 16 vCPUs (Intel Xeon)."]}